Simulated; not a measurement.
{"formula": "Rb3RuF6", "space_group": "P-1", "property": "Mössbauer parameters", "of": {"nucleus": "99Ru"}, "method": {"name": "r²SCAN", "program": "our DFT code", "known_error": "In our tests its isomer shifts missed 11 measured ones by 0.06 mm/s on average, of a range of 1.9."}, "notes": ["The parameters are for atoms at rest. Velocities are for the γ ray of 89.4 keV. The coupling is eQVzz, for the excited level's tabulated quadrupole moment Q of +231 mb (Stone, IAEA, INDC(NDS)-0833, 2021).", "The hyperfine field rests on the calculated magnetic order, leaves out its orbital and dipolar parts, which can be as large, and isn't given as a value. In our tests on two oxides, with parallel spins, it was 0.9 and 2.9 times the measured one.", "The isomer shift is against Ru metal, from the density at the nucleus by a straight line that is fitted to the measured shifts of 11 sites. Four of those are complex ions, which we calculated in salts of our own choice. We haven't compared this nucleus's calculated couplings with measured ones.", "The gradients are those of the magnetic state, whose order, uneven filling of the orbitals or slight distortion can give a site a gradient or an asymmetry that the structure's symmetry forbids.", "The gradient at Ru depends on how its open d shell is filled, which spin–orbit coupling, left out here, can change. In our tests on four salts of Fe with nearly degenerate d orbitals, the splittings were mostly 1.6 to 3 times too large.", "The remaining notes are on the crystal's structure and ground state.", "r²SCAN can choose the wrong magnetic order, or give one to a crystal that really has none."], "caution": "The crystal's structure or ground state is in some doubt; see the notes after the results.", "structure": {"cell": {"a": 6.163, "b": 6.289, "c": 6.592, "alpha": 61.04, "beta": 62.5, "gamma": 62.08}, "sites": [["Rb", "1a", 0, 0, 0], ["Rb", "2i", 0.2574, 0.234, 0.2695], ["Ru", "1h", 0.5, 0.5, 0.5], ["F", "2i", 0.2082, 0.3645, 0.6466], ["F", "2i", 0.2745, 0.7676, 0.6695], ["F", "2i", 0.3825, 0.7402, 0.2081]], "relaxed_in": "r²SCAN", "starting_structure": "a calculated one from the Alexandria database"}, "values": {"sites": {"Ru": {"isomer_shift_mm_per_s": -0.76, "quadrupole_coupling_mm_per_s": -1.81, "Vzz_1e21_V_per_m2": -23.4, "asymmetry": 0.05, "Vzz_axis": "towards a neighbouring F", "contact_hyperfine_field_T": null}}}, "ground_state": {"method": "r²SCAN", "program": "our DFT code", "energy_above_hull_meV_per_atom": 14, "magnetic_order": "ferromagnetic", "kind_of_order_is_decided_in_this_method": false}, "notes_on_the_results": {"notes": ["At Ru the calculation gives a contact hyperfine field of −23.6 T, counted as positive along the crystal's net spin moment.", "By Löwdin's projections, Ru's d orbitals hold 6.25 electrons, and dxy + dx²−y² − (dxz + dyz)/2 − dz² is −0.78, with z along the axis of Vzz. These counts move charge from anions to cations, so they compare only between sites with like neighbours, and to about 0.03 electron. A positive imbalance makes Vzz more positive, but uneven p orbitals, which aren't counted, often outweigh it.", "The remaining notes are on the crystal's structure and ground state.", "Only estimates put some other structures of this formula higher, so one may still be lower. They rest partly on a stored DFT result in VASP's r²SCAN+rVV10, shifted by a fit to the scale of our DFT code's r²SCAN, and partly on a structure that a learned potential relaxed, and DFT didn't.", "The magnetic order is undecided, since the lowest states are too close to rank with confidence.", "The gap depends on the order: in r²SCAN and on the same k-points, another state, with opposed spins and no net moment, has a gap that is 0.06 eV wider.", "Without a U, the gap in r²SCAN of a compound with moments on an open d shell can be several times too narrow.", "The ground state leaves out spin–orbit coupling, which is strong on Ru, and can change or remove the moments, and with them the order and any gap."]}, "run_times": {"this_property": ["Our DFT code, r²SCAN single point with electric field gradients (10 atoms, 210 k-points, spin-polarised): 22 s on 16 vCPUs (AMD EPYC).", "Our DFT code, r²SCAN single point (10 atoms, 210 k-points, spin-polarised): 27 s on 16 vCPUs (AMD EPYC).", "Together these used 13 vCPU-minutes."]}}